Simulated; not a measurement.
{"formula": "Rb2CuAmCl6", "space_group": "C2/m", "property": "relaxed structure and formation energy", "method": {"name": "r²SCAN+rVV10", "program": "dft", "known_error": "On compounds of Pa to Cm in our tests, with or without rVV10, it missed over 50 measured formation enthalpies by 0.07 to 0.08 eV per atom and 147 volumes by 2.2% on average."}, "notes": ["DFT took every step of the relaxation. No distortion of lower symmetry was looked for, except any that an order of spins or orbitals brings, so the crystal may be unstable against one.", "The values with spin–orbit coupling rest on a further run, with no atom moved and the spins started along c. All the others leave it out. With Pa to Cm we haven't tested the coupling's effect on the formation energy against measurement, and it can differ much between functionals and between programs.", "The hull is built from a list of measured and predicted phases of these elements, in the same method. Most of those were relaxed by a learned potential and then loosely by DFT, which in a few left the potential's cell as it was.", "In our tests the cohesive energies of 22 transition metals missed by 0.4 eV per atom on average, and a compound carries its elements' errors in proportion.", "In our tests the cohesive energies of Th to Cm missed by up to 1 eV per atom.", "The density takes Am's mass number as 243.", "The states at the Fermi level are averaged over about 0.1 eV.", "A label such as Cl1 counts that element's sites, in the structure's order.", "Nearly all the compounds of Am from which the hull is built are copies of like elements' compounds, so a missing competing phase is likelier than usual.", "r²SCAN binds monovalent Cu in halides too weakly against divalent Cu and the metal, by 0.3 to 0.5 eV for each Cu atom in our tests against measurement. So it makes the real CuCl, CuBr and CuI unstable, and halides with less Cu too stable.", "A partly filled 5f shell has several states in r²SCAN, and a calculation can end in one that is up to 0.1 eV per atom above the lowest, with another gap and another ranking of the magnetic orders. An order of the 5f electrons can distort a crystal far more here than it really does: in our tests it strained a cubic one by 3.5%. In our tests against measurement, r²SCAN bound trivalent americium too weakly, by about 0.8 eV for each Am atom, and tetravalent by 0.4. So it can make americium divalent where it really isn't.", "The moments on americium are the spins alone, without the orbital moment. In trivalent americium, the usual kind, the orbital moment cancels the spin, so americium may really have no moment.", "Americium has no stable isotope, so this crystal is radioactive.", "r²SCAN puts the filled 5f levels of americium too high and the empty ones too low, which can close a gap.", "Without a U, r²SCAN+rVV10 can turn an insulating oxide or halide with moments into a metal.", "r²SCAN+rVV10 can give a metal moments that are too large, or that the real one lacks, and can choose the wrong order."], "caution": "Some of these results are doubtful; see the notes after them.", "values": {"formation_energy_eV_per_atom": -2.009, "energy_above_hull_meV_per_atom": 52, "cohesive_energy_eV_per_atom": 3.64, "band_gap_eV": 0.0, "states_at_fermi_level_per_eV_per_atom": 0.34, "unenhanced_sommerfeld_coefficient_mJ_per_K2_per_mol_of_atoms": 0.8, "density_g_per_cm3": 4.17, "volume_Å3_per_atom": 27.48, "magnetic_order": "antiferromagnetic", "kind_of_order_is_decided_in_this_method": false, "net_moment_μB_per_formula_unit": 0.0, "formation_energy_with_spin_orbit_eV_per_atom": -2.015, "band_gap_with_spin_orbit_eV": 0.0, "states_at_fermi_level_with_spin_orbit_per_eV_per_atom": 0.39, "dimensions_of_bonding": 3, "is_polar": false, "nearest_neighbours_Å": {"Cu–Cl": 2.43, "Am–Cl": 2.72, "Rb–Cl": 3.32}, "neighbours": {"Rb": "12 Cl at 3.32 to 4.03 Å [RbCl₁₂ cuboctahedron]", "Cu": "6 Cl (4 at 2.43 and 2 at 2.61 Å) [CuCl₆ octahedron]", "Am": "6 Cl at 2.72 Å [AmCl₆ octahedron]", "Cl1": "1 Cu at 2.61 Å, 1 Am at 2.72 Å and 4 Rb (1 at 3.32, 2 at 3.63 and 1 at 3.93 Å)", "Cl2": "1 Cu at 2.43 Å, 1 Am at 2.72 Å and 4 Rb (2 at 3.42, 1 at 3.85 and 1 at 4.03 Å)"}, "lowest_mixture_of_other_formulas": [{"formula": "Rb2AmCl5", "space_group": "Pnma", "share_of_atoms": 0.8, "formation_energy_eV_per_atom": -2.418, "structure_is_by_analogy": true}, {"formula": "Cu3Cl4", "space_group": "I-42m", "share_of_atoms": 0.175, "formation_energy_eV_per_atom": -0.725, "structure_is_from": "OQMD"}, {"formula": "Cu", "share_of_atoms": 0.025}], "energy_above_that_mixture_meV_per_atom": 52}, "structure": {"cell": {"a": 12.617, "b": 7.195, "c": 7.242, "beta": 123.28}, "sites": [["Rb", "4i", 0.2552, 0, 0.7651], ["Cu", "2a", 0, 0, 0], ["Am", "2d", 0, 0.5, 0.5], ["Cl", "4i", 0.244, 0, 0.2966], ["Cl", "8j", 0.0295, 0.2366, 0.7933]], "relaxed_in": "r²SCAN+rVV10", "before_relaxation": {"source": "a guess, made by putting other elements into another crystal's structure, with its cell estimated from like compounds, by learned potentials and a fit to DFT's volumes", "space_group": "Fm-3m", "cell": {"a": 10.466}, "sites": [["Rb", "8c", 0.25, 0.25, 0.25], ["Cu", "4a", 0, 0, 0], ["Am", "4b", 0.5, 0.5, 0.5], ["Cl", "24e", 0.242, 0, 0]]}}, "notes_on_the_results": {"notes": ["The crystal's relaxation began in space group Fm-3m with 10 atoms in the primitive cell, and didn't keep that symmetry.", "Through its 6 Cl, Cu shares corners with 6 Am. Through its 6 Cl, Am shares corners with 6 Cu. That count leaves out Rb.", "The formation energy is relative to bcc Rb, fcc Cu, double hcp Am (antiferromagnetic in r²SCAN+rVV10, unlike the real metal) and Cl₂ molecules.", "Another structure of this formula, one built by analogy with a form of Rb₂NdCuCl₆, in space group Fm-3m, lies 3 meV per atom above the crystal, which counts as a tie, and has nearly the same volume.", "The magnetic order is undecided, since the states that were compared may fill their orbitals differently.", "Against the structure on which the magnetic orders were first compared, the lowest one's relaxation strains the crystal by up to 2.4% and shifts atoms by up to 0.41 Å.", "The starting structure's symmetry leaves electrons in a partly filled degenerate level, so strains that split it were tried too, and led to this state.", "Spin–orbit coupling, which the search of orders leaves out, splits an f shell's levels by itself, so the real crystal may gain nothing by distorting."]}, "run_times": {"relaxation_and_ground_state": ["r²SCAN+rVV10 single point, 8 runs (spin-polarised): from 36 s to 81 s (both of those: 10 atoms, 4×4×4 k-mesh, light settings) on 4 vCPUs (Intel Xeon), summing to 7.0 min.", "r²SCAN+rVV10 single point, 10 runs (spin-polarised): from 20 s (10 atoms, 8×8×8 k-mesh) to 6.4 min (40 atoms, 128 k-points) on 16 vCPUs, summing to 13 min.", "r²SCAN+rVV10 single point, 2 runs (40 atoms, 100 k-points, spin-polarised): 6.5 to 12 min each on 32 vCPUs (Intel Xeon).", "r²SCAN+rVV10 relaxation, 6 runs (spin-polarised): from 47 s (10 atoms, 5×5×5 k-mesh, 7 steps) to 42 min (20 atoms, 72 k-points, 29 steps) on 16 vCPUs, summing to 52 min.", "r²SCAN+rVV10 relaxation (40 atoms, 49 k-points, spin-polarised, 6 steps): 14 min on 32 vCPUs (Intel Xeon).", "r²SCAN+rVV10 single point with band energies (20 atoms, 168 k-points, bands at 149 k-points, spin-polarised): 5.9 min on 16 vCPUs (Intel Xeon).", "r²SCAN+rVV10 single point with density of states (20 atoms, 32 k-points, 256-point k-mesh for the density of states, spin-polarised): 2.6 min on 16 vCPUs (Intel Xeon).", "r²SCAN+rVV10+SOC single point with density of states (20 atoms, 32 k-points, 256-point k-mesh for the density of states): 13 min on 16 vCPUs (Intel Xeon).", "Together these used 41 vCPU-hours."]}}